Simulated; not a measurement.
{"formula": "CaH2", "space_group": "Pnma", "property": "point defect", "of": {"defect": "Ag on Ca's site"}, "method": {"name": "r²SCAN supercell at one k-point, searched from several starting structures in PBEsol, corrected for its size, and set against HSE06's band edges", "program": "VASP 6.6.1, with our DFT code for the band edges and the permittivity, and pydefect 0.10.1 for the correction", "known_error": "Twenty-four acceptors' levels were 0.26 eV from measured ones on average, and mostly too deep; formation energies were 0.5 eV off for Schottky and Frenkel pairs, nearly all in halides, and a like calculation of neutral oxygen vacancies was 0.8 eV off."}, "notes": ["Charges from +3 to −3 were calculated, in a supercell of 72 atoms whose images lie 9.6 Å apart. There, at one mean-value k-point, away from Γ, VASP relaxed 28 defect structures with PBEsol, and then, with r²SCAN, the best at each charge that the defect held. A relaxation stops, often at its first step in the second functional, once it is predicted to gain under 4 meV more in the first or 8 meV in the second, and that gain is counted. One that runs out of steps may have up to 50 meV left. The size correction (after Kumagai and Oba) uses a static permittivity of 10.5 to 11.1 by axis.", "The remaining notes are on the crystal's structure and ground state.", "The gap in r²SCAN is typically 20 to 30% too narrow, by our tests."], "caution": "Some of these results are doubtful; see the notes after them.", "structure": {"cell": {"a": 5.888, "b": 3.555, "c": 6.759}, "sites": [["Ca", "4c", 0.2392, 0.25, 0.1111], ["H", "4c", 0.3557, 0.25, 0.4278], ["H", "4c", 0.4737, 0.25, 0.8238]], "relaxed_in": "r²SCAN", "starting_structure": "a measured one from the Crystallography Open Database"}, "values": {"host_band_gap_eV": 4.05, "stable_charges": [3, 1, -1], "further_charges_may_be_stable": true, "transition_levels": [{"charges": "+3/+1", "above_valence_band_eV": 1.35, "below_conduction_band_eV": 2.71}, {"charges": "+1/-1", "above_valence_band_eV": 1.66, "below_conduction_band_eV": 2.39}], "formation_energy_with_fermi_level_at_valence_band_top_eV": {"+3": -0.61, "+2": 1.26, "+1": 2.09, "0": 3.86, "-1": 5.41, "-2": 9.73, "-3": 13.77}, "formation_energy_with_fermi_level_in_mid_gap_eV": 3.39, "growth_for_these_energies": {"favours_the_defect": "most", "chemical_potentials_from_elements_at_0_K_eV": {"Ag": -0.12, "Ca": -0.6}, "in_equilibrium_with": ["H₂ gas at 1000 K and 1 bar", "solid CaAg₂ from the Materials Project"]}, "capture_of_a_carrier": {"charge_before": 1, "captures": "electron", "zero_phonon_line_eV": 2.28, "relaxation_energy_eV": 1.44, "mean_phonon_energy_meV": 98, "huang_rhys_factor": null, "classical_barrier_to_nonradiative_capture_eV": 0.12, "emission_peak_if_radiative_eV": null, "emission_width_at_300_K_eV": null}}, "ground_state": {"method": "r²SCAN", "program": "our DFT code", "energy_above_hull_meV_per_atom": 0, "magnetic_order": "none"}, "notes_on_the_results": {"notes": ["Aligned by the mean electrostatic potential, HSE06's valence-band top lies 0.34 eV below r²SCAN's, and its conduction-band bottom 0.21 eV above r²SCAN's, whose gap is 3.50 eV with the supercell's settings. Unless it is said below, a deep level stays put while those edges move, so its depth changes by that edge's shift.", "The level (+3/+1) takes more than one electron at once (negative U), and there the charge +2 lies 0.52 eV higher. The level (+1/−1) takes more than one electron at once (negative U), and there the charge 0 lies 0.11 eV higher.", "At a charge of −1, it has 4 H at 1.93 to 2.07 Å, where Ca had 9 H at 2.24 to 2.61 Å (of which 5 H are now 2.84 to 3.01 Å away), and lies 0.3 Å off the site. At a charge of +1, it has 4 H at 1.88 to 1.92 Å, where Ca had 9 H at 2.24 to 2.61 Å (of which 5 H are now 2.54 to 3.69 Å away), and lies 0.8 Å off the site, and one H atom has moved 1.2 Å off its site, and two H have formed a bond of 0.77 Å. At a charge of +3, it has 5 H at 1.80 to 2.22 Å, where Ca had 9 H at 2.24 to 2.61 Å (of which 4 H are now 2.92 to 3.61 Å away), and lies 0.8 Å off the site, and 2 H atoms have moved 2.3 to 2.8 Å off their sites, and two H have formed a bond of 0.81 Å.", "At a charge of −3 it or the atoms near it can rearrange, but the best such structure that was found misses being stable by 0.25 eV where it comes nearest: it has 3 H at 2.04 to 2.09 Å, where Ca had 9 H at 2.24 to 2.61 Å (of which 6 H are now 2.94 to 3.55 Å away), and lies 0.8 Å off the site.", "At a charge of +1 the defect can capture an electron from the conduction-band bottom, which frees 2.28 eV. The atoms then move, by 14.8 amu^½ Å in mass-weighted distance, and give 1.44 eV to phonons, so the emission peaks at 0.84 eV. Of that relaxation, 0.29 eV is the correction for the cell's size, mostly for the ions' polarisation beyond it. The motion and its forces are only those within the cell. By the forces that set off that motion, the phonons' mean energy is 98 meV, and so the Huang–Rhys factor is 15. That makes the band 0.88 eV wide at half its height in the cold, and 0.90 eV at 300 K. The two states' parabolas cross 0.12 eV up, which is the classical barrier to capture without light. Any error in HSE06's gap passes into these energies. This capture is at the level (+1/0), 1.78 eV above the valence-band top and 2.28 eV below the conduction-band bottom. That isn't among the levels above, since the state at a charge of 0 misses being stable by 0.11 eV where it comes nearest. In that state, with one unpaired electron and 40% of the atoms' spin on one Ag, it has 4 H at 1.75 to 1.81 Å, where Ca had 9 H at 2.24 to 2.61 Å (of which 5 H are now 3.30 to 3.45 Å away), and lies 1.1 Å off the site. Stiff modes rule the phonons' mean energy, and far softer ones the atoms' motion, so that Huang–Rhys factor can't be trusted. This isn't the light of a transition within Ag's own d or f shells, which wasn't calculated. By these energies so much of what the capture frees goes to phonons that it would hardly give light, so its peak and width are only for information. In our tests in GaN, this method's emission peaks were 0.15 to 0.9 eV too low.", "Where Ag has a partly filled d or f shell, its levels are less sure, since r²SCAN misplaces such a shell. Not every starting structure settled in the search for a distortion that traps a hole at a charge of −3, so a lower state at a charge of −2 may have been missed.", "H₂ is taken as no richer than at 1000 K and 1 bar, and all else is at 0 K. With the Fermi level less than 0.20 eV above the valence-band top its energy is below zero, so it would form until it had pushed the Fermi level back.", "At a charge of −2, where it isn't stable, the last carriers may be the band's own, which only so small a cell holds near the defect. The size correction reaches 1.7 eV, so the energy at a charge of +3 is less sure. No charge more positive than +3 was calculated, though it may reach one, so a level may be missing, and the formation energy too high. Each charge's spin was chosen at a k-point that splits degenerate levels, and in PBEsol unless another came close there, so a higher one may be the true one. Only the nearest neighbours are listed, so longer bonds may be left out. HSE06 often makes so wide a gap too narrow, by a few tenths of an eV or, in the widest, by over 2 eV, so levels may lie further from one edge or both than is given, and one just inside the true gap may be missed. The edges' error also passes into the formation energies of charged states, and of those with a shallow or localised carrier.", "The remaining notes are on the crystal's structure and ground state.", "Only estimates put some other structures of this formula higher, so one may still be lower. They rest partly on a stored DFT result in VASP's r²SCAN, shifted by a fit to the scale of our DFT code's r²SCAN, and partly on a structure that a learned potential relaxed, and DFT didn't."]}, "run_times": {"this_property": ["Our DFT code, r²SCAN single point (12 atoms, 60 k-points): 5 s on 4 vCPUs (AMD EPYC).", "Our DFT code, HSE06 single point with band energies (12 atoms, 54 k-points, bands at 5 k-points): 27 s on 16 vCPUs (AMD EPYC).", "Our DFT code, r²SCAN single point with band energies (12 atoms, 160 k-points, bands at 4 k-points): 8 s on 4 vCPUs (AMD EPYC).", "Our DFT code, r²SCAN DFPT Γ-point phonons, permittivity and Born charges with their ground state (12 atoms, 60 k-points, further k-points of its own for the field's response): 12 s on 16 vCPUs (AMD EPYC).", "pydefect, finite-size charge corrections, 31 runs: 2 to 3 s each on 4 vCPUs (AMD EPYC), summing to 77 s.", "Its runs, timed or not, include those on the perfect crystal, and any on an element, but not those behind its hull of competing phases."]}}